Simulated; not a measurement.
{"formula": "Ba4HfIr3O12", "space_group": "R-3m", "property": "electric field gradients and quadrupole couplings", "method": {"name": "r²SCAN", "program": "dft", "known_error": "These runs use the DFT code's usual PAW data, as the ground state did."}, "notes": ["The gradients are for atoms at rest. Vzz is the tensor's principal value of largest size. A coupling is the size of eQVzz/h, for the isotope's tabulated quadrupole moment Q (Stone, IAEA, INDC(NDS)-0833, 2021). A site's number counts its element's sites in the structure's order.", "Spin–orbit coupling is left out, which can move the gradients at and beside Hf and Ir. In our tests it moved some heavy elements' by next to nothing, and Bi's in Bi₂Se₃ by over half.", "The gradients are those of the magnetic state, whose order, uneven filling of the orbitals or slight distortion can give a site a gradient or an asymmetry that the structure's symmetry forbids. Where it makes a site's atoms differ, the largest is given. An NQR line leaves out the hyperfine field of that order, which would split it.", "The remaining notes are on the crystal's structure and ground state.", "Without a U, r²SCAN can turn an insulating oxide or halide with moments into a metal.", "r²SCAN can give a metal moments that are too large, or that the real one lacks, and can choose the wrong order."], "caution": "Some of these results are doubtful; see the notes after them.", "structure": {"cell": {"a": 5.809, "c": 28.84}, "sites": [["Ba", "6c", 0, 0, 0.1285], ["Ba", "6c", 0, 0, 0.2867], ["Hf", "3a", 0, 0, 0], ["Ir", "3b", 0, 0, 0.5], ["Ir", "6c", 0, 0, 0.4128], ["O", "18h", 0.1586, 0.8414, 0.4569], ["O", "18h", 0.1644, 0.8356, 0.626]], "relaxed_in": "r²SCAN", "starting_structure": "a guess, made by putting other elements into another crystal's structure, and relaxing or resizing it with learned potentials"}, "values": {"sites": {"Ba1": {"Vzz_1e21_V_per_m2": 5.28, "asymmetry": 0.0, "isotope": "137Ba", "quadrupole_coupling_size_MHz": 30.1, "highest_NQR_line_MHz": 15.1}, "Ba2": {"Vzz_1e21_V_per_m2": 2.36, "asymmetry": 0.0, "isotope": "137Ba", "quadrupole_coupling_size_MHz": 13.5, "highest_NQR_line_MHz": 6.73}, "Hf": {"Vzz_1e21_V_per_m2": 4.41, "asymmetry": 0.0, "isotope": "177Hf", "quadrupole_coupling_size_MHz": 359, "highest_NQR_line_MHz": 77.0}, "Ir1": {"Vzz_1e21_V_per_m2": 31.9, "asymmetry": 0.0, "Vzz_axis": "along c", "isotope": "191Ir", "quadrupole_coupling_size_MHz": 629, "highest_NQR_line_MHz": 314}, "Ir2": {"Vzz_1e21_V_per_m2": 19.2, "asymmetry": 0.0, "Vzz_axis": "along c", "isotope": "191Ir", "quadrupole_coupling_size_MHz": 379, "highest_NQR_line_MHz": 189}, "O1": {"Vzz_1e21_V_per_m2": -10.3, "asymmetry": 0.04, "isotope": "17O", "quadrupole_coupling_size_MHz": 6.4, "highest_NQR_line_MHz": 1.92}, "O2": {"Vzz_1e21_V_per_m2": 8.13, "asymmetry": 0.09, "isotope": "17O", "quadrupole_coupling_size_MHz": 5.03, "highest_NQR_line_MHz": 1.51}}}, "ground_state": {"method": "r²SCAN", "program": "dft", "energy_above_hull_meV_per_atom": 0, "magnetic_order": "ferromagnetic", "kind_of_order_is_decided_in_this_method": false}, "notes_on_the_results": {"notes": ["By Löwdin's projections in the DFT code, Ir1's d orbitals hold 7.08 electrons, and dxy + dx²−y² − (dxz + dyz)/2 − dz² is +0.49, with z along the axis of Vzz; Ir2's d orbitals hold 7.06 electrons, and dxy + dx²−y² − (dxz + dyz)/2 − dz² is +0.25, with z along the axis of Vzz. These counts move charge from anions to cations, so they compare only between sites with like neighbours, and to about 0.03 electron. A positive imbalance makes Vzz more positive, but uneven p orbitals, which aren't counted, often outweigh it.", "The gradient at Ir1 and Ir2 is less sure than the known error says.", "At Ba1, Ba2, Hf, O1 and O2, a coarser mesh of k-points may change the gradient by up to a quarter, or by 0.04 × 10²¹ V/m² where it is small.", "The remaining notes are on the crystal's structure and ground state.", "The ground state's Fermi level lies about 0.2 eV below a gap of about 0.3 eV, with 1 hole between them for every 20 atoms."]}, "run_times": {"this_property": ["r²SCAN single point with electric field gradients (20 atoms, 864 k-points, spin-polarised): 89 s on 16 vCPUs (Intel Xeon).", "r²SCAN single point with electric field gradients on a coarser k-mesh as a check (20 atoms, 392 k-points, spin-polarised): 1.9 min on 4 vCPUs (Intel Xeon).", "r²SCAN single point (20 atoms, 392 k-points, spin-polarised): 47 s on 16 vCPUs (AMD EPYC).", "Together these used 44 vCPU-minutes."]}}